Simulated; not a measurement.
{"material": "amorphous SiO₂/largely crystalline HfO₂ with an oxide layer of 75% Ta and 25% Ca", "family": "dipole layers between amorphous silica and largely crystalline hafnia", "design": {"dopant": "Ca", "codopant": "Ta", "share": 75}, "added_cations_1e14_per_cm2": {"Ca": 1.81, "Ta": 5.44}, "method": "Learned potentials made this structure. NEP89 quenched the two films, and PET-MAD relaxed them, and then, with every mass set to 25 u, melted the middle of the stack at 5000 K, held it at 3200 K for 4.5 ps, cooled it to 1400 K in 9 ps and then to 100 K, and relaxed it. r²SCAN at 500 eV (PAW, Γ point, dipole correction) then relaxed it for up to 12 steps, towards 0.12 eV/Å. Atoms tagged 0 stayed where the potentials put them, and those tagged 2 moved as one body. The undoped stacks' and crystalline oxides' values were calculated beforehand in the DFT code, with the same PAW files. A threshold shift is the vacuum step of a blank, which is the same stack with a layer of HfO₂, less this stack's.", "check_against_measurements": "This method missed its check: for six elements, differences between mean shifts were 0.32 V off, where 0.25 was allowed and predicting no change gives 0.44. That supports a large change's direction, and not its size. The other quantities are unchecked. No measured shift was compared for Ca.", "limits": "There is no silicon channel, gate metal or fixed charge, and the layer was put at the interface by hand. The potentials have no explicit long-range electrostatics. PET-MAD's energies favour large dipoles more than r²SCAN's do, so it probably exaggerates differences between layers. The slab's free faces can set its gap. The melt's height is fixed by an assumed volume for each oxide, which the added thickness mostly repeats.", "note": "This is one small glass. Its step scatters from glass to glass by 0.6 to 1.2 V, depending on the layer, so only the mean of many is a prediction. A state's shares are as the DFT code divides it among the atoms, and another division would give other shares.", "zero_of_the_shifts": "The blank only adds HfO₂ to HfO₂, which should shift nothing, yet its vacuum step lies 0.26 ± 0.05 V from that of the stack with no layer, for an unknown cause. So the zero of these shifts is unsure by about that much, and those from the blank were mostly more negative than the measured ones.", "threshold_shift_of_all_cells_V": {"mean": -0.268, "standard_error": 0.07, "cells": 128, "mean_from_the_stack_with_no_layer": -0.003}, "r2SCAN": {"vacuum_step_hafnia_less_silica_eV": -1.369, "slab_gap_eV": 3.206, "highest_filled_state_shares": {"O": 0.94, "Si": 0.0, "Hf": 0.06, "Ta": 0.0, "Ca": 0.0}, "lowest_empty_state_shares": {"O": 0.37, "Si": 0.0, "Hf": 0.12, "Ta": 0.5, "Ca": 0.01}, "threshold_shift_V": 0.278, "largest_force_left_eV_per_angstrom": 0.513, "dopants": {"Ca": {"effective_coordination_number": 5.54, "oxygen_bond_angstrom": 2.461, "share_of_its_oxygens_on_Si": 0.43, "share_of_its_oxygens_on_Hf": 0.64}, "Ta": {"effective_coordination_number": 4.87, "oxygen_bond_angstrom": 1.939, "share_of_its_oxygens_on_Si": 0.25, "share_of_its_oxygens_on_Hf": 0.71}}, "Si_O_Si_bridges": 44, "oxygens_on_one_Si": 9, "O_O_bonds": 0}, "structure_from_the_learned_potentials": {"cell_angstrom": [10.5, 10.5, 30.0], "elements": "O O O Si O O Si Si O O O O O O Si O O Si Si O O O Si O O Si Si Si Si O O O Si Si O O O O O O O O O Si O Si O O O O O O Si Si Si O Si O Si O Si O O Si O Si Si O O O O O O O Hf Hf O O O Hf O O O Hf O Hf Hf O O O O Hf O Hf O O Hf O Hf O Hf O O Hf O Hf O O O O O O Hf O O O O Hf Hf Hf O O O O O Hf O Hf O O O Hf Hf Hf O O Hf O Hf O O O O O O O Ta O Ca O O Ta O O Ta O O Ta O O Ca O Ta Ta O O O O O", "tags": "0101010001001100011110011111000000101000011100110011001110000000111100112121111221111222211111112111122221221222211122112221111212112112212211211111111111111111111111111", "positions_angstrom": [[1.491, 1.993, 9.026], [2.303, 4.121, 10.618], [9.067, 2.102, 5.52], [4.366, 9.25, 12.177], [9.126, 8.83, 7.678], [1.637, 3.169, 16.333], [10.117, 4.784, 8.402], [3.852, 3.66, 6.689], [1.049, 8.034, 7.744], [5.915, 8.609, 9.199], [8.272, 7.332, 5.677], [5.706, 0.946, 8.247], [7.209, 2.16, 9.948], [0.25, 10.205, 9.051], [5.2, 6.271, 7.304], [8.322, 10.027, 5.482], [3.523, 3.583, 8.249], [0.545, 0.956, 10.005], [1.954, 3.99, 12.198], [2.422, 5.175, 13.235], [7.81, 7.619, 10.743], [2.605, 4.09, 5.777], [10.39, 8.672, 8.68], [1.074, 0.252, 11.413], [9.5, 6.189, 12.042], [8.307, 2.25, 11.133], [6.854, 8.879, 10.457], [9.698, 4.688, 11.502], [1.323, 4.971, 6.151], [8.034, 4.657, 5.874], [4.728, 7.453, 6.298], [4.507, 6.543, 8.751], [7.152, 0.854, 8.998], [3.943, 8.838, 6.594], [3.929, 8.343, 10.811], [4.949, 4.838, 6.599], [10.162, 4.796, 9.972], [9.481, 3.463, 7.698], [6.614, 1.457, 5.801], [8.233, 0.871, 7.779], [0.058, 4.29, 5.412], [7.672, 10.181, 9.987], [0.786, 10.222, 14.423], [4.391, 8.074, 9.296], [1.112, 4.947, 7.779], [1.286, 8.006, 6.132], [9.738, 1.798, 10.491], [3.835, 2.132, 10.407], [4.82, 10.1, 6.167], [6.773, 6.34, 7.565], [8.359, 3.823, 11.567], [10.312, 7.807, 10.048], [9.26, 3.594, 6.081], [5.319, 1.043, 6.657], [2.757, 2.966, 9.517], [4.308, 0.386, 12.191], [4.057, 1.943, 11.998], [9.29, 6.03, 7.762], [9.034, 8.709, 6.053], [0.013, 8.662, 5.404], [8.076, 6.075, 6.681], [2.578, 8.879, 5.743], [1.52, 6.485, 5.654], [8.101, 0.973, 6.156], [6.081, 9.172, 11.837], [1.572, 6.24, 14.233], [9.313, 7.611, 11.309], [9.524, 8.857, 12.34], [3.565, 8.89, 8.173], [4.25, 2.17, 6.261], [5.223, 2.765, 12.753], [7.846, 1.501, 12.484], [6.95, 5.403, 23.89], [1.588, 3.729, 20.355], [4.238, 5.64, 23.99], [6.017, 8.159, 18.56], [5.493, 4.129, 16.258], [7.424, 0.664, 14.968], [0.986, 0.736, 17.568], [4.354, 1.738, 24.029], [8.262, 0.289, 24.032], [3.183, 9.523, 16.082], [7.491, 3.821, 20.79], [8.754, 7.754, 20.492], [4.895, 1.372, 15.095], [7.019, 7.331, 23.204], [1.456, 3.596, 22.421], [5.316, 7.353, 24.423], [0.036, 3.521, 24.009], [8.165, 8.56, 18.597], [0.167, 7.344, 20.754], [8.445, 0.9, 16.766], [7.219, 3.432, 18.307], [9.004, 7.536, 17.005], [8.292, 1.425, 21.67], [6.446, 0.077, 20.483], [9.612, 9.111, 23.825], [3.522, 9.853, 21.785], [7.259, 5.193, 19.287], [8.869, 5.325, 16.582], [1.805, 2.412, 18.553], [8.078, 8.089, 24.596], [8.365, 6.213, 22.059], [9.228, 5.14, 23.584], [5.745, 1.987, 22.596], [0.984, 9.703, 16.403], [2.768, 2.147, 22.948], [4.948, 5.428, 22.175], [6.758, 7.097, 20.155], [2.384, 5.053, 23.427], [3.033, 0.03, 24.189], [8.537, 9.044, 22.115], [6.44, 3.909, 22.442], [5.252, 4.851, 19.341], [9.37, 2.519, 15.988], [9.276, 9.638, 16.277], [10.311, 6.8, 24.07], [4.227, 8.967, 23.659], [7.421, 1.812, 19.871], [6.736, 2.243, 13.968], [4.685, 3.688, 24.504], [5.546, 0.048, 24.15], [8.073, 3.328, 23.488], [7.922, 7.242, 15.271], [9.122, 6.087, 19.153], [0.483, 5.447, 19.847], [5.275, 2.149, 19.804], [9.439, 1.832, 23.366], [6.789, 6.428, 17.575], [0.26, 0.383, 23.977], [1.784, 5.969, 18.461], [5.168, 3.189, 18.048], [6.882, 0.148, 22.524], [4.323, 0.388, 20.176], [5.65, 8.873, 16.475], [2.931, 7.381, 23.885], [1.741, 0.251, 22.456], [7.399, 4.091, 14.479], [1.348, 6.858, 22.678], [5.853, 8.802, 22.256], [0.434, 1.795, 21.943], [0.101, 5.115, 21.984], [0.89, 8.827, 22.792], [3.707, 1.626, 17.511], [0.572, 5.314, 15.09], [2.759, 6.875, 15.172], [7.008, 5.449, 15.739], [5.456, 6.471, 15.134], [7.656, 9.164, 13.947], [0.892, 7.484, 13.477], [4.878, 8.725, 13.748], [10.436, 3.985, 16.413], [8.767, 1.085, 18.7], [0.093, 3.816, 18.314], [0.968, 9.374, 12.819], [6.371, 1.07, 17.389], [0.348, 3.923, 12.351], [3.412, 5.696, 19.364], [4.256, 7.18, 18.635], [2.707, 2.632, 12.765], [3.521, 3.328, 15.056], [4.678, 9.786, 18.599], [4.32, 7.952, 15.307], [4.76, 0.309, 16.644], [2.767, 9.079, 12.744], [2.469, 1.134, 20.031], [0.428, 7.897, 17.021], [3.266, 3.911, 18.378], [2.481, 6.179, 20.943]]}, "structure_after_r2SCAN": {"cell_angstrom": [10.5, 10.5, 30.0], "elements": "O O O Si O O Si Si O O O O O O Si O O Si Si O O O Si O O Si Si Si Si O O O Si Si O O O O O O O O O Si O Si O O O O O O Si Si Si O Si O Si O Si O O Si O Si Si O O O O O O O Hf Hf O O O Hf O O O Hf O Hf Hf O O O O Hf O Hf O O Hf O Hf O Hf O O Hf O Hf O O O O O O Hf O O O O Hf Hf Hf O O O O O Hf O Hf O O O Hf Hf Hf O O Hf O Hf O O O O O O O Ta O Ca O O Ta O O Ta O O Ta O O Ca O Ta Ta O O O O O", "tags": "0101010001001100011110011111000000101000011100110011001110000000111100112121111221111222211111112111122221221222211122112221111212112112212211211111111111111111111111111", "positions_angstrom": [[1.491, 1.993, 9.026], [2.295, 4.122, 10.559], [9.067, 2.102, 5.52], [4.316, 9.219, 12.203], [9.126, 8.83, 7.678], [1.775, 2.944, 16.008], [10.117, 4.784, 8.402], [3.852, 3.66, 6.689], [1.049, 8.034, 7.744], [5.936, 8.594, 9.197], [8.272, 7.332, 5.677], [5.706, 0.946, 8.247], [7.166, 2.176, 9.91], [0.26, 10.201, 9.055], [5.2, 6.271, 7.304], [8.322, 10.027, 5.482], [3.523, 3.583, 8.249], [0.515, 0.99, 9.972], [1.905, 4.026, 12.121], [2.318, 5.324, 13.027], [7.784, 7.666, 10.878], [2.605, 4.09, 5.777], [10.39, 8.672, 8.68], [1.048, 0.366, 11.408], [9.588, 6.222, 12.048], [8.291, 2.334, 11.059], [6.831, 8.906, 10.481], [9.705, 4.729, 11.453], [1.323, 4.971, 6.151], [8.034, 4.657, 5.874], [4.728, 7.453, 6.298], [4.507, 6.543, 8.751], [7.152, 0.854, 8.998], [3.943, 8.838, 6.594], [3.972, 8.32, 10.805], [4.949, 4.838, 6.599], [10.249, 4.874, 9.956], [9.481, 3.463, 7.698], [6.614, 1.457, 5.801], [8.233, 0.871, 7.779], [0.058, 4.29, 5.412], [7.671, 10.184, 9.992], [1.01, 10.5, 14.343], [4.403, 8.072, 9.29], [1.112, 4.947, 7.779], [1.286, 8.006, 6.132], [9.699, 1.831, 10.398], [3.812, 2.096, 10.415], [4.82, 10.1, 6.167], [6.773, 6.34, 7.565], [8.34, 3.938, 11.313], [10.269, 7.814, 10.036], [9.26, 3.594, 6.081], [5.319, 1.043, 6.657], [2.76, 2.948, 9.504], [4.214, 0.379, 12.292], [4.017, 1.934, 12.01], [9.29, 6.03, 7.762], [9.034, 8.709, 6.053], [0.013, 8.662, 5.404], [8.076, 6.075, 6.681], [2.578, 8.879, 5.743], [1.52, 6.485, 5.654], [8.101, 0.973, 6.156], [6.037, 9.262, 11.839], [1.601, 6.301, 14.19], [9.325, 7.644, 11.337], [9.568, 8.908, 12.333], [3.565, 8.89, 8.173], [4.25, 2.17, 6.261], [5.188, 2.796, 12.736], [7.857, 1.669, 12.443], [7.487, 5.491, 23.369], [2.196, 3.836, 19.797], [4.775, 5.728, 23.469], [6.432, 8.116, 18.201], [6.057, 3.72, 15.605], [7.314, 0.718, 14.781], [1.298, 0.647, 17.44], [4.892, 1.826, 23.508], [8.799, 0.377, 23.511], [3.38, 9.426, 16.011], [7.94, 3.987, 20.202], [9.214, 7.762, 20.016], [4.772, 1.438, 15.073], [7.557, 7.419, 22.682], [1.993, 3.684, 21.9], [5.854, 7.441, 23.902], [0.573, 3.609, 23.488], [8.439, 8.672, 18.178], [0.654, 7.403, 20.23], [8.58, 0.798, 16.415], [7.601, 3.277, 17.815], [9.257, 7.614, 16.593], [8.799, 1.531, 21.152], [6.834, 0.198, 20.01], [10.15, 9.199, 23.304], [4.055, 9.91, 21.292], [7.764, 5.152, 18.503], [8.906, 5.072, 16.401], [2.183, 2.317, 18.264], [8.616, 8.177, 24.075], [8.902, 6.302, 21.538], [9.765, 5.228, 23.063], [6.282, 2.075, 22.075], [1.306, 9.704, 16.204], [3.306, 2.235, 22.427], [5.485, 5.516, 21.654], [7.192, 6.986, 19.661], [2.921, 5.141, 22.906], [3.57, 0.118, 23.668], [9.074, 9.132, 21.594], [6.977, 3.997, 21.921], [5.676, 4.922, 18.514], [9.524, 2.394, 15.632], [9.396, 9.556, 15.818], [10.848, 6.888, 23.548], [4.765, 9.055, 23.138], [7.834, 1.883, 19.42], [6.727, 2.443, 13.95], [5.222, 3.776, 23.983], [6.083, 0.136, 23.629], [8.61, 3.416, 22.967], [8.303, 7.13, 14.738], [9.577, 6.2, 18.625], [0.946, 5.528, 19.328], [5.649, 2.332, 19.459], [9.976, 1.92, 22.845], [7.214, 6.618, 17.052], [0.797, 0.471, 23.456], [2.094, 5.815, 17.735], [5.566, 3.027, 17.569], [7.419, 0.236, 22.003], [4.737, 0.49, 19.669], [6.012, 8.93, 16.061], [3.468, 7.469, 23.364], [2.279, 0.339, 21.935], [7.823, 4.256, 13.835], [1.885, 6.946, 22.157], [6.39, 8.89, 21.735], [0.924, 1.943, 21.436], [0.659, 5.202, 21.448], [1.427, 8.915, 22.271], [4.048, 1.357, 17.628], [0.648, 5.297, 15.031], [2.928, 6.679, 15.087], [7.418, 5.47, 15.157], [5.644, 6.293, 14.893], [7.548, 9.196, 13.816], [0.854, 7.667, 13.784], [4.747, 8.544, 13.704], [10.63, 3.797, 16.185], [9.131, 1.048, 18.266], [0.332, 3.712, 18.063], [0.96, 9.51, 12.813], [6.578, 0.998, 17.204], [0.302, 3.88, 12.301], [3.795, 5.65, 18.508], [4.551, 7.08, 17.43], [2.694, 2.714, 12.738], [3.651, 3.522, 14.875], [4.997, 9.56, 18.338], [4.5, 7.685, 15.366], [4.988, 0.152, 16.384], [2.674, 9.022, 12.583], [2.783, 1.104, 19.83], [0.649, 7.964, 16.869], [3.662, 3.835, 17.574], [3.038, 6.265, 20.129]]}, "run_times": ["melt and quench of 2 cells with the learned potential PET-MAD, 64 runs (169 atoms): 2,121 to 4,996 s each on 4 vCPUs (AMD EPYC, Intel Xeon).", "r²SCAN relaxation, 128 runs (169 atoms): 104 to 1,045 s each on 16 vCPUs (AMD EPYC, Intel Xeon).", "HSE06 single point, 4 runs (169 atoms): 406 to 755 s each on 16 vCPUs (AMD EPYC)."]}